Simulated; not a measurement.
{"formula": "CsKPdH2", "space_group": "I4mm", "property": "refractive index and optical absorption", "method": {"name": "r²SCAN by independent particles, moved to HSE06's gap, without excitons, local fields, phonons or spin–orbit coupling", "program": "dft", "known_error": "In our tests on 54 crystals with direct gaps over 1.2 eV, it missed the refractive index measured below the gap by 3% on average, while Abbe numbers were about a quarter too high, and absorption near the edge was often only half the measured."}, "notes": ["The onsets share the error of HSE06's gap. In our tests on nine compounds of Pd, Pt or Ir without moments, none an oxide, fluoride or chloride, HSE06 missed the measured gap by 0.3 eV on average, either way.", "Coordinates of k are in the reciprocal axes of the conventional cell.", "The remaining notes are on the crystal's structure and ground state.", "The gap in r²SCAN is typically 20 to 30% too narrow, by our tests."], "structure": {"cell": {"a": 4.3, "c": 13.319}, "sites": [["Cs", "2a", 0, 0, 0], ["K", "2a", 0, 0, 0.2632], ["Pd", "2a", 0, 0, 0.6476], ["H", "2a", 0, 0, 0.5196], ["H", "2a", 0, 0, 0.7731]], "relaxed_in": "r²SCAN", "starting_structure": "a calculated one from the Open Quantum Materials Database"}, "values": {"refractive_index_at_long_wavelengths": 2.14, "electronic_permittivity": 4.61, "refractive_index_at_589_nm": 2.9, "refractive_index_at_589_nm_by_polarisation": {"across c": 3.31, "along c": 2.07}, "birefringence_at_long_wavelengths": 0.301, "birefringence_at_589_nm": 1.245, "abbe_number": null, "onset_of_direct_absorption_at_1_per_μm_eV": 2.03, "onset_above_band_gap_eV": 0.28, "onset_of_direct_absorption_at_10_per_μm_eV": 2.15, "direct_absorption_at_589_nm_per_μm": 7.5, "efficiency_of_an_ideal_solar_cell_0.5_μm_thick_by_direct_absorption_percent": 18.4}, "ground_state": {"method": "r²SCAN", "program": "dft", "energy_above_hull_meV_per_atom": 28, "magnetic_order": "none"}, "notes_on_the_results": {"notes": ["Every transition is moved up by 0.48 eV, which makes the least direct gap 2.03 eV, as in HSE06. The band gap in HSE06 is 1.75 eV, and without phonons nothing is absorbed between the two.", "The transition across r²SCAN's least direct gap, at a point near k = (0.49, 0, 0), is allowed: its Kane energy 2|p|²/m is 1.63 eV, as a mean over polarisations (2.4 across c and 0.04 along c).", "Some polarisation reaches 1 per μm at 2.03 eV, and at 2.83 eV all of them do, a spread of 0.80 eV. By axis, it is first reached at 2.03 eV across c and 2.83 eV along c.", "Up to 9 eV, the mean ε₂, smoothed by 0.1 eV, has 7 peaks, of which the lowest in energy and the most prominent are 3.9 at 2.3 eV, 4.9 at 2.9 eV, 3.3 at 5.5 eV and 2.0 at 8.6 eV.", "Light of 589 nm lies above the direct gap, so the index there is the real part of a complex one, which we haven't tested and which can change fast with the wavelength. The mean index doesn't rise from 656 nm to 486, where it is 2.54 and 2.40, so it has no Abbe number.", "The mean indices, the absorption, its onsets and the efficiency are from n and k averaged over the three principal polarisations, whose permittivities are the eigenvalues of the complex tensor. The electronic permittivity is the mean of those eigenvalues in the static limit, and so needn't be the mean index squared. At 589 nm the three polarisations have indices of 2.07, 3.31 and 3.31, and coefficients 4πk/λ of 0.30, 11 and 11 per μm. Where the polarisations differ much, a real film or powder can be far from their mean, depending on its grains' size and orientation.", "Sunlight (AM1.5G) offers 21.1 mA/cm² above the band gap of 1.75 eV, of which a film 500 nm thick on a mirror, with no reflection at its front, absorbs 13.9 by direct transitions. With only the radiative loss of a perfect absorber with that gap, a film's efficiency would be 18.4%."]}, "run_times": {"this_property": ["HSE06 single point with band energies (5 atoms, 147 k-points, bands at 6 k-points): 9 s on 16 vCPUs (AMD EPYC).", "r²SCAN single point with independent-particle optics (5 atoms, 147 k-points, 48 bands, k·p interpolation between the k-points): 32 s on 4 vCPUs (Intel Xeon).", "r²SCAN single point with independent-particle optics (5 atoms, 147 k-points, 1 k-point for the optics, 15 empty bands): 10 s on 4 vCPUs (Intel Xeon).", "Together these used 5.2 vCPU-minutes."]}}